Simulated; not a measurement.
{"formula": "Hg3S2Cl2", "space_group": "I2_13", "property": "Pockels effect", "method": {"name": "r²SCAN perturbation theory for χ⁽²⁾, the Raman tensors and the Born charges, and r²SCAN+rVV10 finite displacements for the vibrations at Γ, in a clamped cell at 0 K and at low optical frequency", "program": "The DFT code, with our own scripts for combining those by Veithen, Gonze and Ghosez's formula", "known_error": "In our tests on ten bulk crystals with gaps over 1.5 eV in r²SCAN, a main entry was typically 16% from the measured one and 0.6 to 1.3 times it, but three or four times off against films of AlN and GaN, and other entries were rougher."}, "notes": ["r is in Voigt's notation, with x, y and z along a, b and c. Symmetry gives the entries that aren't listed, and all change sign in the inverted crystal.", "Each largest value is over all polarisations of the light and directions of the field. The field's sense, which isn't given, is the one that makes r positive, and its parts' signs follow that.", "A field E changes the refractive index n by −n³rE/2.", "A direction in square brackets is a lattice vector's.", "The tests that give the known error had no compound of Hg.", "The values leave out spin–orbit coupling.", "The remaining notes are on the crystal's structure and ground state.", "The gap in r²SCAN+rVV10 is typically 20 to 30% too narrow, by our tests."], "caution": "The crystal's structure or ground state is in some doubt; see the notes after the results.", "values": {"largest_r_pm_per_V": 2.91, "largest_n3r_pm_per_V": 31.8, "largest_n3r_over_the_permittivity_along_the_field_pm_per_V": 2.52, "of_the_largest_r": {"light_polarised": "along [111]", "field": "along [111]", "electrons_part_pm_per_V": 0.06, "ions_part_pm_per_V": 2.84, "clamped_permittivity_along_the_field": 12.6, "vibrations_that_give_most": [{"frequency_cm-1": 122, "part_pm_per_V": 1.63, "kinetic_energy": "83% on Cl and 13% on Hg"}, {"frequency_cm-1": 29, "part_pm_per_V": 1.45, "kinetic_energy": "97% on Hg"}, {"frequency_cm-1": 140, "part_pm_per_V": -1.28, "kinetic_energy": "95% on Cl"}]}, "r_pm_per_V": {"r41": 2.52}, "electrons_parts_pm_per_V": {"r41": 0.06}, "ions_parts_pm_per_V": {"r41": 2.46}, "refractive_index": 2.221}, "structure": {"cell": {"a": 8.941}, "sites": [["Hg", "12b", 0.3032, 0, 0.25], ["S", "8a", 0.2681, 0.2681, 0.2681], ["Cl", "8a", 0.0131, 0.0131, 0.0131]], "relaxed_in": "r²SCAN+rVV10", "starting_structure": "a measured one from the Crystallography Open Database"}, "ground_state": {"method": "r²SCAN+rVV10", "program": "dft", "energy_above_hull_meV_per_atom": 0, "magnetic_order": "none"}, "notes_on_the_results": {"notes": ["The electrons' response keeps r²SCAN's own gap, which is about 2.5 eV on its k-mesh, though a mesh can miss the band edges. The cell is clamped, as above its acoustic resonances, so the part that a piezoelectric strain adds is left out.", "An assumed error of 0.06 eV/Å² in the force constants could change the largest r by about 0.30 pm/V.", "The product n³r is largest for about the same light and field as r.", "The ratio of n³r to the clamped permittivity along the field is largest for about the same light and field as r.", "The remaining notes are on the crystal's structure and ground state.", "Only estimates put some other structures of this formula higher, so one may still be lower. They rest on stored DFT results in the DFT code's r²SCAN, shifted by a fit to the scale of the DFT code's r²SCAN+rVV10. Only the shift depends on structures that a learned potential relaxed."]}, "run_times": {"this_property": ["r²SCAN DFPT Raman tensors and χ⁽²⁾ with their ground state (14 atoms, 3×3×3 k-mesh, further k-points of its own for the field's response): 73 s on 16 vCPUs (AMD EPYC).", "r²SCAN+rVV10 finite-difference Γ-point phonons with their ground state (14 atoms, 4×4×4 k-mesh): 62 s on 16 vCPUs (AMD EPYC).", "r²SCAN DFPT permittivity and Born charges with their ground state (14 atoms, 4×4×4 k-mesh, further k-points of its own for the field's response): 19 s on 16 vCPUs (AMD EPYC).", "Together these used 41 vCPU-minutes."]}}